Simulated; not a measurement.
{"formula": "Pb2SiSe4", "space_group": "P2_1/c", "property": "band gap", "method": {"name": "HSE06, without phonons or spin–orbit coupling, but for the values that name the coupling", "program": "dft", "known_error": "In our tests on 56 compounds of Tl, Pb or Bi, HSE06 without spin–orbit coupling missed the measured gap by 0.5 eV on average, and was usually too wide."}, "notes": ["HSE06's band edges were sought on its k-mesh, at points where the ground state's bands lie at or near their edges, and where its own levels pointed to a narrower gap. So a place that symmetry doesn't fix is usually taken from those bands, and is only rough.", "The change that spin–orbit coupling makes to the gap is from HSE06 made self-consistent with it.", "HSE06's band edges weren't searched for again with the coupling, so its gap with that may really be narrower.", "In our tests on 16 gaps under 4 eV, HSE06 with the coupling was 0.2 eV narrower than measured on average, and it can be 1 eV narrower in an ionic crystal.", "Coordinates of k are in the reciprocal axes of the conventional cell."], "caution": "The crystal's structure or ground state is in some doubt; see the notes after the results.", "values": {"band_gap_eV": 2.2, "gap_type": "indirect, but nearly direct", "valence_top_at": "near k = (0.53, 0.18, −0.27)", "conduction_bottom_at": "Γ", "least_direct_gap_eV": 2.21, "least_direct_gap_at": "Γ", "band_gap_with_spin_orbit_eV": 1.94, "gap_type_with_spin_orbit": "direct, or nearly so", "least_direct_gap_with_spin_orbit_eV": 1.94}, "structure": {"cell": {"a": 8.557, "b": 7.135, "c": 13.696, "beta": 108.06}, "sites": [["Pb", "4e", 0.0552, 0.1541, 0.3718], ["Pb", "4e", 0.4422, 0.6469, 0.1347], ["Si", "4e", 0.2023, 0.2422, 0.1438], ["Se", "4e", 0.0701, 0.7386, 0.9457], ["Se", "4e", 0.2543, 0.527, 0.7364], ["Se", "4e", 0.2704, 0.0246, 0.7635], ["Se", "4e", 0.3686, 0.2331, 0.5422]], "relaxed_in": "r²SCAN+rVV10", "starting_structure": "a measured one from the Crystallography Open Database"}, "ground_state": {"method": "r²SCAN+rVV10", "program": "dft", "energy_above_hull_meV_per_atom": 0, "band_gap_eV": 1.87, "band_gap_with_spin_orbit_eV": 1.62, "magnetic_order": "none"}, "notes_on_the_results": {"notes": ["The remaining notes are on the crystal's structure and ground state.", "The ground state's band edges weren't searched for again with spin–orbit coupling, so its gap with that may be too wide."]}, "run_times": {"this_property": ["HSE06 single point with band energies, 2 runs (28 atoms): 36 s (9 k-points, bands at 1 k-point) and 74 s (12 k-points, bands at 7 k-points) on 32 vCPUs (AMD EPYC).", "HSE06+SOC single point with band energies (28 atoms, 9 k-points, bands at 1 k-point): 2.8 min on 32 vCPUs (AMD EPYC).", "Together these used 2.5 vCPU-hours."]}}